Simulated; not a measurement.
{"formula": "ZnF2", "space_group": "P4_2/mnm", "property": "vacancy", "of": {"defect": "Zn vacancy", "charge": 0}, "method": {"name": "r²SCAN supercell, relaxed in a fixed cell", "program": "dft", "known_error": "In 25 pure metals the vacancy's energy was 0.3 eV from the measured one on average and up to 1.1 eV off, and five vacancies other than O's in compounds with a gap were 0.2 to 1.1 eV too low; no alloy or metallic compound was checked, and of magnetic compounds only two oxides, whose O vacancies were 0.3 and 0.9 eV too high."}, "notes": ["It is in a supercell of 96 atoms that repeats every 11.3 Å.", "In the compound the chemical potential of Zn is at most its element's, and wherever it is lower, the vacancy costs less by as much.", "Only the neutral defect was calculated, though in a crystal with a gap a charged one may cost less.", "The remaining notes are on the crystal's structure and ground state.", "The gap of a halide in r²SCAN is typically 25 to 35% too narrow, by our tests."], "caution": "Some of these results are doubtful; see the notes after them.", "structure": {"cell": {"a": 4.703, "c": 3.127}, "sites": [["Zn", "2a", 0, 0, 0], ["F", "4f", 0.3032, 0.3032, 0]], "relaxed_in": "r²SCAN", "starting_structure": "a measured one from the Crystallography Open Database"}, "values": {"formation_energy_with_its_atom_put_in_its_element_eV": 8.72, "the_same_with_no_atom_moved_eV": 9.7, "element_as": "hcp Zn (space group P6_3/mmc)", "change_of_net_moment_muB": 2.0}, "ground_state": {"method": "r²SCAN", "program": "dft", "energy_above_hull_meV_per_atom": 0, "magnetic_order": "none"}, "notes_on_the_results": {"notes": ["Relaxing moves the nearest atoms: 6 F by 0.18 Å outwards on average.", "The crystal's gap in r²SCAN is 4.28 eV, and the vacancy leaves 2.0 empty states about 0.1 eV above the valence band.", "Many real oxides, nitrides and halides trap a hole on one or two anions beside a cation's vacancy, and a functional without exact exchange tends to spread it. So such a vacancy's empty levels may lie much deeper in the gap, and nothing here shows that it is a shallow acceptor.", "A learned potential (PET-OMat) gave DFT its first guess, and found no other low minimum by pushing the atoms around this vacancy. Three further starting structures for DFT had a new bond between two of the vacancy's anions. Those gave no clearly lower form."]}, "run_times": {"this_property": ["The learned potential PET-OMat, relaxations of a supercell with a vacancy (95 atoms, 1 defect position): 58 s on 16 vCPUs (Intel Xeon).", "r²SCAN relaxation in a fixed cell, 9 runs (4 k-points): from 20 s (95 atoms, 5 steps) to 64 s (95 atoms, spin-polarised, 4 steps) on 16 vCPUs (Intel Xeon), summing to 5.9 min.", "r²SCAN single point, 18 runs (95 atoms, spin-polarised): from 27 s to 2.3 min (both of those: 4 k-points) on 16 vCPUs (Intel Xeon), summing to 18 min.", "r²SCAN single point, 2 runs (6 atoms): 5 s (64 k-points) and 7 s (432 k-points) on 4 vCPUs (Intel Xeon).", "Together these used 6.7 vCPU-hours.", "Its runs, timed or not, include those on the perfect crystal, but not any shared ones behind its element's energy."]}}